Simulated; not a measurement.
{"formula": "Ag2V3TeS6", "space_group": "Amm2", "property": "a calculation that gave no result", "of": {"calculation": "a calculation of masses in HSE06", "settings": {"carriers": "both"}}, "method": {"name": "a calculation of masses in HSE06, for the crystal as relaxed in r²SCAN", "program": "dft"}, "notes": ["The remaining notes are on the crystal's structure and ground state.", "Without a U, r²SCAN can turn an insulating sulfide or selenide with moments into a metal, as r²SCAN did GaV₄S₈ in our tests, though most such metals had no gap in HSE06 either."], "caution": "The crystal's structure or ground state is in some doubt; see the notes after the results.", "structure": {"cell": {"a": 8.027, "b": 9.622, "c": 5.583}, "sites": [["Ag", "4d", 0, 0.1693, 0], ["V", "2b", 0.5, 0, 0.1785], ["V", "4e", 0.5, 0.1698, 0.6939], ["Te", "2a", 0, 0, 0.5242], ["S", "4c", 0.3281, 0, 0.5224], ["S", "8f", 0.3174, 0.1676, 0.0219]], "relaxed_in": "r²SCAN", "starting_structure": "a measured one from the Crystallography Open Database"}, "ground_state": {"method": "r²SCAN", "program": "dft", "energy_above_hull_meV_per_atom": 0, "magnetic_order": "antiferromagnetic"}, "notes_on_the_results": {"notes": ["It was stopped before it finished.", "The remaining notes are on the crystal's structure and ground state.", "The crystal's relaxation began in space group P-62m with 12 atoms in the primitive cell, and didn't keep that symmetry.", "DFT often gives a metal weak moments that the real one lacks, so this one's may not be real.", "The ground state's Fermi level lies about 0.3 eV below a gap of about 0.6 eV, with 2 holes between them for every 24 atoms."]}, "run_times": {"this_calculation": ["HSE06 single point with band energies, 196 runs (24 atoms, 54 k-points, spin-polarised): from 15 min to 39 min (both of those: bands at 7 k-points) on 32 vCPUs, summing to 85 h."]}}